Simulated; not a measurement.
{"formula": "BiRhO3", "space_group": "Pnma", "property": "infrared spectrum", "method": {"name": "r²SCAN, from the harmonic vibrations at Γ and the Born charges", "program": "dft", "known_error": "In our tests of r²SCAN on 200 measured infrared and Raman lines of 41 crystals, half of the frequencies were within 1.6% and nine in ten within 7%, soft ones worst, but no intensity was compared with a measurement."}, "notes": ["By symmetry, the optical modes are 7Ag + 5B1g + 7B2g + 5B3g, seen in Raman spectra alone; 9B1u + 7B2u + 9B3u, seen in infrared spectra alone; and 8Au, seen in neither.", "Only a few kinds of bond are examined in naming a mode's motion, so it may also stretch others.", "The lines are at their harmonic, transverse frequencies. Stability away from Γ wasn't calculated. Intensities are areas, averaged over directions and for a mole of the formula as it's written. A relative one has the largest as 100, and is null where symmetry forbids the line. Brackets give the direction of the field that is absorbed. Only the main shares of the kinetic energy are given.", "The values leave out spin–orbit coupling.", "The remaining notes are on the crystal's structure and ground state.", "A real form can lie above another if it is made at high pressure or temperature. DFT can also misrank two forms, as r²SCAN puts rutile above anatase, and hcp Co above bcc."], "caution": "Some of these results are doubtful; see the notes after them.", "structure": {"cell": {"a": 5.853, "b": 7.756, "c": 5.361}, "sites": [["Bi", "4c", 0.0632, 0.25, 0.4846], ["Rh", "4a", 0, 0, 0], ["O", "4c", 0.4589, 0.25, 0.618], ["O", "8d", 0.1865, 0.5428, 0.6723]], "relaxed_in": "r²SCAN", "starting_structure": "a calculated one from the Materials Project"}, "values": {"infrared_active_lines": 25, "strongest_line_cm-1": 27, "its_intensity_km_per_mol": 605, "total_intensity_km_per_mol": 3931, "highest_polar_longitudinal_frequency_cm-1": 578, "lines": [{"frequency_cm-1": 27, "symmetry": "B2u (∥ b)", "relative_intensity": 100, "raman_active": false, "kinetic_energy": "O 53%, Bi 31%, Rh 17%"}, {"frequency_cm-1": 58, "symmetry": "Au", "relative_intensity": null, "raman_active": false, "kinetic_energy": "Bi 98%"}, {"frequency_cm-1": 60, "symmetry": "B3g", "relative_intensity": null, "raman_active": true, "kinetic_energy": "Bi 79%, O 21%"}, {"frequency_cm-1": 76, "symmetry": "Ag", "relative_intensity": null, "raman_active": true, "kinetic_energy": "Bi 98%"}, {"frequency_cm-1": 79, "symmetry": "B2g", "relative_intensity": null, "raman_active": true, "kinetic_energy": "Bi 98%"}, {"frequency_cm-1": 86, "symmetry": "B3u (∥ a)", "relative_intensity": 0, "raman_active": false, "kinetic_energy": "Bi 80%, Rh 15%"}, {"frequency_cm-1": 97, "symmetry": "B1u (∥ c)", "relative_intensity": 0, "raman_active": false, "kinetic_energy": "Bi 82%"}, {"frequency_cm-1": 110, "symmetry": "Ag", "relative_intensity": null, "raman_active": true, "kinetic_energy": "Bi 95%"}, {"frequency_cm-1": 123, "symmetry": "B2g", "relative_intensity": null, "raman_active": true, "kinetic_energy": "Bi 99%"}, {"frequency_cm-1": 127, "symmetry": "B3u (∥ a)", "relative_intensity": 36, "raman_active": false, "kinetic_energy": "Rh 44%, Bi 39%, O 16%"}, {"frequency_cm-1": 128, "symmetry": "Au", "relative_intensity": null, "raman_active": false, "kinetic_energy": "Rh 73%, O 27%"}, {"frequency_cm-1": 130, "symmetry": "B1u (∥ c)", "relative_intensity": 43, "raman_active": false, "kinetic_energy": "Bi 36%, Rh 34%, O 29%"}, {"frequency_cm-1": 134, "symmetry": "B1g", "relative_intensity": null, "raman_active": true, "kinetic_energy": "Bi 88%"}, {"frequency_cm-1": 155, "symmetry": "B2u (∥ b)", "relative_intensity": 2, "raman_active": false, "kinetic_energy": "Rh 81%, O 19%"}, {"frequency_cm-1": 174, "symmetry": "Au", "relative_intensity": null, "raman_active": false, "kinetic_energy": "Rh 78%, O 22%"}, {"frequency_cm-1": 190, "symmetry": "B2u (∥ b)", "relative_intensity": 11, "raman_active": false, "kinetic_energy": "Rh 47%, O 42%"}, {"frequency_cm-1": 195, "symmetry": "B3g", "relative_intensity": null, "raman_active": true, "kinetic_energy": "O 79%, Bi 21%"}, {"frequency_cm-1": 197, "symmetry": "B1u (∥ c)", "relative_intensity": 6, "raman_active": false, "kinetic_energy": "O 73%, Rh 20%"}, {"frequency_cm-1": 212, "symmetry": "Ag", "relative_intensity": null, "raman_active": true, "kinetic_energy": "O 97%"}, {"frequency_cm-1": 214, "symmetry": "B3u (∥ a)", "relative_intensity": 0, "raman_active": false, "kinetic_energy": "Rh 90%"}, {"frequency_cm-1": 216, "symmetry": "Au", "relative_intensity": null, "raman_active": false, "kinetic_energy": "O 78%, Rh 22%"}, {"frequency_cm-1": 227, "symmetry": "B1g", "relative_intensity": null, "raman_active": true, "kinetic_energy": "O 91%"}, {"frequency_cm-1": 232, "symmetry": "B1u (∥ c)", "relative_intensity": 5, "raman_active": false, "kinetic_energy": "Rh 68%, O 22%"}, {"frequency_cm-1": 243, "symmetry": "B2g", "relative_intensity": null, "raman_active": true, "kinetic_energy": "O 99%"}, {"frequency_cm-1": 243, "symmetry": "B3u (∥ a)", "relative_intensity": 0, "raman_active": false, "kinetic_energy": "Rh 67%, Bi 20%"}, {"frequency_cm-1": 252, "symmetry": "B2u (∥ b)", "relative_intensity": 13, "raman_active": false, "kinetic_energy": "Rh 91%"}, {"frequency_cm-1": 260, "symmetry": "Au", "relative_intensity": null, "raman_active": false, "kinetic_energy": "Rh 85%"}, {"frequency_cm-1": 267, "symmetry": "B1u (∥ c)", "relative_intensity": 0, "raman_active": false, "kinetic_energy": "Rh 88%"}, {"frequency_cm-1": 283, "symmetry": "Ag", "relative_intensity": null, "raman_active": true, "kinetic_energy": "O 99%"}, {"frequency_cm-1": 288, "symmetry": "B3u (∥ a)", "relative_intensity": 37, "raman_active": false, "kinetic_energy": "O 86%"}, {"frequency_cm-1": 321, "symmetry": "B2g", "relative_intensity": null, "raman_active": true, "kinetic_energy": "O 100%"}, {"frequency_cm-1": 342, "symmetry": "B1u (∥ c)", "relative_intensity": 13, "raman_active": false, "kinetic_energy": "O 83%, Rh 17%"}, {"frequency_cm-1": 344, "symmetry": "B3u (∥ a)", "relative_intensity": 16, "raman_active": false, "kinetic_energy": "O 91%"}, {"frequency_cm-1": 346, "symmetry": "Ag", "relative_intensity": null, "raman_active": true, "kinetic_energy": "O 99%"}, {"frequency_cm-1": 389, "symmetry": "B1g", "relative_intensity": null, "raman_active": true, "kinetic_energy": "O 97%"}, {"frequency_cm-1": 413, "symmetry": "B2g", "relative_intensity": null, "raman_active": true, "kinetic_energy": "O 99%"}, {"frequency_cm-1": 436, "symmetry": "B3g", "relative_intensity": null, "raman_active": true, "kinetic_energy": "O 100%"}, {"frequency_cm-1": 442, "symmetry": "Au", "relative_intensity": null, "raman_active": false, "kinetic_energy": "O 97%", "motion": "stretches Rh–O"}, {"frequency_cm-1": 447, "symmetry": "Ag", "relative_intensity": null, "raman_active": true, "kinetic_energy": "O 99%"}, {"frequency_cm-1": 448, "symmetry": "B3u (∥ a)", "relative_intensity": 83, "raman_active": false, "kinetic_energy": "O 90%", "motion": "stretches Rh–O"}, {"frequency_cm-1": 449, "symmetry": "B2u (∥ b)", "relative_intensity": 2, "raman_active": false, "kinetic_energy": "O 94%", "motion": "stretches Rh–O"}, {"frequency_cm-1": 452, "symmetry": "B1u (∥ c)", "relative_intensity": 40, "raman_active": false, "kinetic_energy": "O 87%", "motion": "stretches Rh–O"}, {"frequency_cm-1": 462, "symmetry": "Au", "relative_intensity": null, "raman_active": false, "kinetic_energy": "O 76%, Rh 24%", "motion": "stretches Rh–O"}, {"frequency_cm-1": 490, "symmetry": "B2g", "relative_intensity": null, "raman_active": true, "kinetic_energy": "O 99%"}, {"frequency_cm-1": 501, "symmetry": "B1u (∥ c)", "relative_intensity": 20, "raman_active": false, "kinetic_energy": "O 89%"}, {"frequency_cm-1": 507, "symmetry": "B2u (∥ b)", "relative_intensity": 2, "raman_active": false, "kinetic_energy": "O 85%, Rh 15%", "motion": "stretches Rh–O"}, {"frequency_cm-1": 509, "symmetry": "B3u (∥ a)", "relative_intensity": 0, "raman_active": false, "kinetic_energy": "O 88%"}, {"frequency_cm-1": 524, "symmetry": "B3g", "relative_intensity": null, "raman_active": true, "kinetic_energy": "O 100%", "motion": "stretches Rh–O"}, {"frequency_cm-1": 524, "symmetry": "B2g", "relative_intensity": null, "raman_active": true, "kinetic_energy": "O 100%", "motion": "stretches Rh–O"}, {"frequency_cm-1": 530, "symmetry": "Ag", "relative_intensity": null, "raman_active": true, "kinetic_energy": "O 100%", "motion": "stretches Rh–O"}, {"frequency_cm-1": 532, "symmetry": "B1g", "relative_intensity": null, "raman_active": true, "kinetic_energy": "O 100%", "motion": "stretches Rh–O"}, {"frequency_cm-1": 536, "symmetry": "B3u (∥ a)", "relative_intensity": 69, "raman_active": false, "kinetic_energy": "O 88%", "motion": "stretches Rh–O"}, {"frequency_cm-1": 536, "symmetry": "B1u (∥ c)", "relative_intensity": 65, "raman_active": false, "kinetic_energy": "O 92%", "motion": "stretches Rh–O"}, {"frequency_cm-1": 536, "symmetry": "B2u (∥ b)", "relative_intensity": 85, "raman_active": false, "kinetic_energy": "O 85%, Rh 15%", "motion": "stretches Rh–O"}, {"frequency_cm-1": 538, "symmetry": "Au", "relative_intensity": null, "raman_active": false, "kinetic_energy": "O 85%", "motion": "stretches Rh–O"}, {"frequency_cm-1": 579, "symmetry": "B3g", "relative_intensity": null, "raman_active": true, "kinetic_energy": "O 100%", "motion": "stretches Rh–O"}, {"frequency_cm-1": 583, "symmetry": "B1g", "relative_intensity": null, "raman_active": true, "kinetic_energy": "O 100%", "motion": "stretches Rh–O"}]}, "ground_state": {"method": "r²SCAN", "program": "dft", "energy_above_hull_meV_per_atom": 26, "magnetic_order": "none"}, "notes_on_the_results": {"notes": ["The second strongest line, at 536 cm⁻¹, is 85% as strong as the strongest, so a small error could make them change places.", "The Born charges, as means over directions and each element's atoms, are 5.05 for Bi, 2.10 for Rh and −2.38 for O. A line's dipole needn't follow from the mean Born charges, since their principal values run from 1.29 to 3.13 for Rh and from −3.14 to −1.05 for O.", "The polar mode at 27 cm⁻¹ is so soft that a small error in the forces would move it far.", "The remaining notes are on the crystal's structure and ground state.", "Another structure of this formula, one built by analogy with a form of CaRhO₃, in space group Cmcm, lies 25 meV per atom below the crystal.", "In our tests on compounds of Rh, Ir, Pd, Pt or Au with oxygen or a halogen, so narrow a gap in r²SCAN was typically 45 to 65% narrower than HSE06's, which may itself be too wide."]}, "run_times": {"this_property": ["r²SCAN DFPT Γ-point phonons, permittivity and Born charges with their ground state (20 atoms, 96 k-points, further k-points of its own for the field's response): 1.7 min on 16 vCPUs (AMD EPYC).", "r²SCAN DFPT Γ-point phonons with their ground state (20 atoms, 392 k-points): 3.8 min on 16 vCPUs (AMD EPYC).", "Together these used 87 vCPU-minutes."]}}